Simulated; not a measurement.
{"formula": "InSiSe3", "space_group": "P-31m", "property": "quasiparticle band gap", "method": {"name": "G₀W₀ from r²SCAN, without phonons or spin–orbit coupling, but for the values that name the coupling", "program": "dft", "known_error": "In our tests on 16 semiconductors with heavy atoms, none an oxide, G₀W₀ from r²SCAN missed the measured band gap by 0.2 eV on average without spin–orbit coupling, and by 0.13 with it."}, "notes": ["Those differ slightly, which adds to the error of any difference between the runs, and can by itself fail a check.", "For the gap with spin–orbit coupling, each band edge is moved as the coupling moves it in r²SCAN.", "The DFT code gives the quasiparticle levels, and our own scripts extrapolate them in plane waves and k-points and interpolate them onto a denser mesh of k-points.", "Coordinates of k are in the reciprocal axes of the conventional cell."], "structure": {"cell": {"a": 6.519, "c": 6.788}, "sites": [["In", "2c", "1/3", "2/3", 0], ["Si", "2e", 0, 0, 0.1677], ["Se", "6k", 0.3362, 0, 0.2608]], "relaxed_in": "r²SCAN+rVV10", "starting_structure": "a calculated one, made by putting other elements into a structure from the Materials Project or the Crystallography Open Database and relaxing it with the learned potential PET-OMat"}, "values": {"band_gap_eV": 1.87, "gap_type": "indirect", "valence_top_at": "near k = (0.35, 0.22, 0.15)", "conduction_bottom_at": "Γ", "least_direct_gap_eV": 2.3, "least_direct_gap_at": "Γ", "numerical_error_eV": 0.06, "quasiparticle_weight_at_valence_top": 0.77, "quasiparticle_weight_at_conduction_bottom": 0.8, "gap_between_the_same_states_in_r²SCAN_eV": 1.3, "gap_between_the_same_states_with_bare_exchange_eV": 6.5, "band_gap_with_spin_orbit_eV": 1.86, "valence_top_with_spin_orbit_at": "near k = (0.4, 0.21, 0.15)", "least_direct_gap_with_spin_orbit_eV": 2.19}, "ground_state": {"method": "r²SCAN+rVV10", "program": "dft", "energy_above_hull_meV_per_atom": 0, "band_gap_eV": 1.26, "magnetic_order": "none"}, "notes_on_the_results": {"notes": ["G₀W₀ starts from r²SCAN without rVV10, whose gap on this structure is 1.29 eV.", "On 64 k-points, with the screening and the empty bands cut off at 100 eV, G₀W₀'s gap is an unconverged 1.83 eV. Extrapolating the mesh, from 24 and 64 points, changes that by +0.01 eV. Extrapolating the basis, by runs with harder PAW files and cutoffs of up to 260 eV on a coarser mesh, and by a remainder that is fitted to higher cutoffs in small cells, changes it by +0.03 eV. An edge lies between the mesh's points, where the correction is interpolated. The numerical error is about ±0.06 eV, mostly from the basis.", "Spin–orbit coupling changes r²SCAN's gap by under 0.02 eV."]}, "run_times": {"this_property": ["G₀W₀@r²SCAN quasiparticle energies with their ground state, 2 runs (10 atoms, 632 bands, 100 eV screening cutoff): 9 s (3 k-points) and 30 s (24 k-points) on 4 vCPUs (AMD EPYC).", "G₀W₀@r²SCAN quasiparticle energies with their ground state (10 atoms, 4×4×4 k-mesh, 632 bands, 100 eV screening cutoff): 22 s on 16 vCPUs (Intel Xeon).", "G₀W₀@r²SCAN quasiparticle energies with their ground state, 2 runs (10 atoms, 3 k-points): 55 s (683 bands, 105 eV screening cutoff) and 2.4 min (1,275 bands, 165 eV screening cutoff) on 4 vCPUs (AMD EPYC).", "G₀W₀@r²SCAN quasiparticle energies with their ground state (10 atoms, 3 k-points, 2,451 bands, 260 eV screening cutoff): 6.5 min on 16 vCPUs (Intel Xeon).", "r²SCAN+rVV10 single point with band energies, 2 runs (10 atoms, 4×4×4 k-mesh): 7 s (bands at 2 k-points) and 8 s (bands at 13 k-points) on 4 vCPUs.", "r²SCAN single point, 2 runs (10 atoms): 7 s (4×4×4 k-mesh) and 15 s (192 k-points) on 4 vCPUs (Intel Xeon).", "r²SCAN single point with band energies, 4 runs (10 atoms, 4×4×4 k-mesh): from 7 s (bands at 15 k-points) to 13 s (bands at 55 k-points) on 4 vCPUs, summing to 42 s.", "r²SCAN+SOC single point with band energies (10 atoms, 4×4×4 k-mesh, with a search for the band edges over many further k-points): 21 s on 16 vCPUs (Intel Xeon).", "Together these used 2.3 vCPU-hours."]}}